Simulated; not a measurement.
{"material": "amorphous Si₄₉Al₂₁Ge₁₅Zn₁₅ oxide", "family": "silicate glasses and oxynitrides", "design": {"base": "Si", "second": "Zn", "second_percent": 15, "third": "Al", "third_percent": 21, "fourth": "Ge", "fourth_percent": 15, "nitrogen": 0}, "nominal_atomic_percent": {"Al": 7.65, "Ge": 5.46, "O": 63.57, "Si": 17.85, "Zn": 5.46}, "method": "One cell of this glass, which learned potentials quenched from the melt and DFT then relaxed. One cell's values scatter about the glass's. Springs kept the hot anions from pairing. So fast a quench leaves more disorder than a real glass has, and the composition may really crystallise or unmix. VASP then calculated the cells in r²SCAN+rVV10 at one k-point, without spin. A cell counts as relaxed if no force is over 0.15 eV/Å. A learned potential proposes how the ions follow a strain or a field, and directions in which it slides are pinned. That can leave one cell's modulus a fifth too high. The moduli are Voigt's averages, an upper bound. Neighbours are counted within 1.32 times the cation's usual distance to its three nearest anions, and their means are over the cations. The mean bond length averages each kind of bond's median. The formation energy is from the elements' crystals and molecules, whose runs had their own cutoff and k-meshes, with no correction. The electrons' responses are plain r²SCAN's. The spectrum is of independent electrons on a finer mesh, with the empty bands raised by HSE06's shift. Tauc's line is fitted where α is 30,000 to 200,000 per cm, and no gap is given where it ends well below the cells' lowest transitions. The index is at 633 nm, from ε∞ in a finite field, with that spectrum's dispersion.", "check_against_measurements": {"summary": "Against measurements on dense films and bulk glasses of oxides and oxynitrides, this method's mean error, and its root-mean-square error in a change, were: density 1% low and 5% (45 cases); Young's modulus 18% low and 21% (29 cases); index 1% high and 3% (34 cases); dielectric constant κ 3% low and 37% (76 cases); Tauc gap 13% low and 23% (31 cases, and 1 with no value). Over amorphous materials of all sorts, they were 1% high and 2% for 50 bond lengths, and 1% high and 13% for 53 coordination numbers. No formation energy or thermal conductivity was compared.", "properties": {"density": {"bar": "met", "least_change_taken_as_resolved": "12%"}, "Young's modulus": {"bar": "missed, with an error in a change of 21% (23% among films), against a bar of 11% and 64% for predicting no change", "least_change_taken_as_resolved": "26%"}, "refractive index": {"bar": "missed, with an error in a change of 4.1% among films, against a bar of 3.5% and 19% for predicting no change", "least_change_taken_as_resolved": "7%"}, "dielectric constant κ": {"bar": "missed, with an error in a change of 37% (45% among films), against a bar of 15% and 90% for predicting no change", "least_change_taken_as_resolved": "45%"}, "Tauc gap": {"bar": "missed, with an error in a change of 23%, against a bar of 9% and 39% for predicting no change", "least_change_taken_as_resolved": "26%"}, "mean bond length": {"bar": "missed, with an error in a change of 2.7% among films, against a bar of 2% and 22% for predicting no change", "least_change_taken_as_resolved": "4%"}, "mean coordination number": {"bar": "missed, with an error in a change of 13% (15% among films), against a bar of 10% and 69% for predicting no change", "least_change_taken_as_resolved": "17%"}}}, "atoms_in_the_cell": {"Al": 8, "Ge": 6, "O": 65, "Si": 18, "Zn": 5}, "density_g_per_cm3": 2.635, "youngs_modulus_gpa": 39.783, "mean_coordination": 3.946, "mean_bond_length_angstrom": 1.713, "formation_energy_ev_per_atom": -2.597, "static_dielectric_constant": 4.756, "refractive_index": 1.512, "tauc_gap_ev": 4.991, "bulk_modulus_gpa": 21.979, "shear_modulus_gpa": 16.599, "electronic_dielectric_constant": 2.255, "hse06_gap_between_levels_at_gamma_ev": 4.938, "failures": [], "structure_from_the_learned_potential": {"cubic_cell_side_angstrom": 11.725, "positions_angstrom": {"Al": [[6.783, 3.867, 9.689], [6.454, 1.876, 4.908], [4.828, 9.854, 4.203], [1.821, 2.572, 9.444], [0.25, 1.557, 3.912], [8.353, 5.938, 8.03], [9.768, 7.056, 2.177], [8.7, 11.593, 9.063]], "Ge": [[8.54, 2.798, 7.311], [8.92, 9.024, 4.616], [7.343, 5.313, 2.344], [4.938, 3.464, 2.436], [3.257, 4.738, 4.67], [8.871, 0.367, 0.587]], "O": [[7.484, 3.094, 11.123], [0.686, 1.5, 2.22], [4.84, 5.55, 4.914], [2.605, 4.1, 6.155], [3.979, 7.696, 6.33], [9.427, 6.642, 9.117], [5.911, 2.469, 9.132], [7.879, 10.487, 7.988], [10.003, 10.866, 0.82], [4.756, 5.545, 7.772], [1.83, 0.855, 4.424], [0.413, 1.586, 9.079], [5.663, 5.005, 1.984], [10.109, 3.306, 6.825], [8.658, 1.449, 8.373], [0.588, 4.271, 0.049], [3.248, 1.995, 8.63], [1.511, 4.057, 8.651], [4.666, 0.962, 10.655], [10.123, 9.771, 5.625], [3.205, 10.509, 4.041], [11.275, 6.542, 10.985], [6.934, 7.027, 8.343], [0.905, 10.327, 5.428], [7.471, 2.755, 5.996], [4.796, 8.155, 3.942], [10.065, 4.926, 4.677], [11.175, 0.129, 6.963], [3.365, 0.319, 1.09], [7.564, 5.463, 4.081], [5.036, 1.353, 5.769], [10.834, 0.321, 4.382], [1.037, 10.715, 8.887], [7.441, 0.358, 4.562], [2.636, 6.397, 4.341], [9.613, 8.596, 11.023], [10.777, 5.737, 1.736], [5.89, 10.585, 3.066], [9.703, 4.468, 11.41], [10.468, 11.115, 9.367], [4.37, 7.52, 9.016], [5.326, 10.481, 5.879], [2.994, 11.478, 6.539], [7.553, 8.94, 5.673], [8.505, 10.021, 3.255], [2.168, 6.341, 7.653], [11.309, 8.45, 9.099], [0.061, 3.035, 4.733], [6.027, 2.545, 3.381], [3.382, 3.643, 3.291], [8.013, 0.108, 10.747], [9.419, 7.376, 4.044], [8.642, 6.318, 6.391], [4.595, 2.684, 0.879], [9.567, 1.96, 0.537], [7.963, 4.219, 8.374], [8.207, 3.851, 1.83], [2.341, 2.226, 11.165], [8.121, 6.704, 1.68], [10.58, 8.524, 1.77], [6.037, 5.363, 10.097], [0.167, 9.733, 11.326], [0.216, 5.049, 6.508], [7.629, 0.349, 1.804], [5.081, 0.168, 8.126]], "Si": [[2.241, 11.18, 5.142], [4.106, 7.037, 4.815], [0.01, 0.215, 8.46], [8.866, 5.955, 4.869], [10.375, 7.474, 10.048], [4.583, 0.051, 6.568], [3.687, 6.814, 7.645], [5.551, 6.361, 8.954], [10.51, 9.382, 0.448], [1.625, 4.838, 7.279], [10.998, 4.038, 5.668], [11.681, 9.87, 9.734], [11.076, 5.245, 0.233], [3.649, 1.551, 0.153], [4.653, 1.449, 9.025], [7.346, 11.188, 3.159], [8.765, 3.39, 0.4], [11.162, 11.013, 5.545]], "Zn": [[7.458, 8.677, 7.61], [0.853, 2.73, 0.913], [7.267, 10.906, 6.16], [2.391, 0.471, 2.594], [6.55, 1.38, 10.934]]}}, "structure_relaxed_by_dft": {"cubic_cell_side_angstrom": 11.673, "positions_angstrom": {"Al": [[6.745, 3.848, 9.685], [6.4, 1.88, 4.897], [4.815, 9.794, 4.174], [1.8, 2.591, 9.417], [0.249, 1.537, 3.883], [8.302, 5.917, 8.017], [9.797, 7.02, 2.182], [8.657, 11.53, 9.045]], "Ge": [[8.487, 2.785, 7.3], [8.858, 8.986, 4.585], [7.329, 5.31, 2.333], [4.929, 3.445, 2.394], [3.216, 4.7, 4.613], [8.874, 0.378, 0.597]], "O": [[7.45, 3.078, 11.116], [0.709, 1.449, 2.202], [4.816, 5.483, 4.863], [2.565, 4.092, 6.11], [3.974, 7.661, 6.253], [9.348, 6.677, 9.094], [5.876, 2.463, 9.113], [7.849, 10.426, 7.961], [10.029, 10.847, 0.848], [4.681, 5.514, 7.73], [1.8, 0.824, 4.447], [0.374, 1.628, 9.069], [5.651, 4.991, 1.938], [10.053, 3.249, 6.755], [8.633, 1.435, 8.356], [0.588, 4.197, 11.663], [3.212, 1.973, 8.599], [1.51, 4.077, 8.612], [4.639, 0.909, 10.602], [10.011, 9.758, 5.638], [3.176, 10.431, 4.029], [11.263, 6.51, 10.907], [6.867, 6.982, 8.294], [0.858, 10.234, 5.401], [7.372, 2.761, 6.018], [4.816, 8.097, 3.873], [9.979, 4.883, 4.624], [11.137, 0.159, 6.928], [3.369, 0.283, 1.111], [7.486, 5.49, 4.078], [4.965, 1.324, 5.707], [10.76, 0.317, 4.349], [1.062, 10.716, 8.845], [7.418, 0.381, 4.558], [2.625, 6.365, 4.268], [9.614, 8.582, 11.009], [10.803, 5.704, 1.718], [5.845, 10.588, 3.049], [9.654, 4.479, 11.353], [10.432, 11.075, 9.338], [4.318, 7.508, 8.957], [5.299, 10.412, 5.845], [2.961, 11.365, 6.543], [7.479, 8.889, 5.628], [8.455, 9.985, 3.217], [2.115, 6.362, 7.568], [11.283, 8.435, 9.054], [0.072, 3.033, 4.67], [6.011, 2.533, 3.356], [3.352, 3.61, 3.226], [7.994, 0.112, 10.722], [9.399, 7.346, 4.034], [8.617, 6.295, 6.383], [4.618, 2.636, 0.84], [9.573, 1.973, 0.55], [7.937, 4.202, 8.379], [8.211, 3.84, 1.865], [2.328, 2.186, 11.125], [8.149, 6.681, 1.664], [10.604, 8.498, 1.8], [5.969, 5.338, 10.066], [0.229, 9.704, 11.286], [0.171, 5.035, 6.466], [7.614, 0.391, 1.8], [5.074, 0.168, 8.078]], "Si": [[2.205, 11.081, 5.145], [4.107, 6.986, 4.746], [0.006, 0.252, 8.431], [8.811, 5.941, 4.855], [10.347, 7.465, 10.007], [4.545, 0.025, 6.534], [3.642, 6.815, 7.585], [5.483, 6.33, 8.914], [10.531, 9.358, 0.478], [1.589, 4.844, 7.229], [10.931, 4.011, 5.611], [11.672, 9.848, 9.695], [11.057, 5.213, 0.204], [3.635, 1.501, 0.151], [4.627, 1.436, 8.986], [7.31, 11.171, 3.146], [8.746, 3.389, 0.42], [11.085, 10.968, 5.527]], "Zn": [[7.411, 8.624, 7.562], [0.846, 2.662, 0.883], [7.246, 10.871, 6.147], [2.403, 0.403, 2.626], [6.5, 1.363, 10.98]]}}, "run_times": ["melt and quench on the learned potential PET-MAD-S 1.6 (with VASP's single points, to correct its pressure), 6 runs (99 to 102 atoms): 9,595 to 10,923 s each on 4 vCPUs (AMD EPYC).", "r²SCAN+rVV10 relaxation in VASP, 6 runs (99 to 102 atoms): 775 to 3,211 s each on 16 vCPUs (AMD EPYC, Intel Xeon).", "r²SCAN response to a field in VASP, 4 runs (101 to 102 atoms): 1,065 to 3,938 s each on 16 vCPUs (AMD EPYC, Intel Xeon).", "r²SCAN response to a field in VASP (again, by damped steps, as the Born charges had missed their sum rule), 3 runs (101 to 102 atoms): 1,326 to 2,166 s each on 16 vCPUs (Intel Xeon).", "r²SCAN+rVV10 force constants in VASP, 4 runs (101 to 102 atoms): 1,009 to 2,301 s each on 16 vCPUs (AMD EPYC, Intel Xeon).", "r²SCAN+rVV10 elastic constants in VASP, 6 runs (99 to 102 atoms): 1,771 to 5,900 s each on 16 vCPUs (AMD EPYC, Intel Xeon).", "HSE06 levels in VASP, 4 runs (101 to 102 atoms): 168 to 560 s each on 16 vCPUs (AMD EPYC, Intel Xeon).", "r²SCAN optical spectrum in VASP, 4 runs (101 to 102 atoms): 540 to 1,412 s each on 16 vCPUs (AMD EPYC, Intel Xeon)."]}